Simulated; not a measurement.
{"formula": "Rb2AsF6", "space_group": "Fm-3m", "property": "relaxed structure and formation energy", "method": {"name": "r²SCAN", "program": "dft", "known_error": "On oxides and halides in our tests, it missed measured formation enthalpies by 0.07 eV per atom and volumes by 1% on average. Its competing phases and elements may have used any of our builds. Put on one zero, their energies agreed within 0.13 meV per atom in nine of ten, but about one magnetic run in fifty ended in another state."}, "notes": ["A learned potential took the relaxation's first steps, and DFT finished it. No distortion of lower symmetry was looked for, except any that an order of spins or orbitals brings, so the crystal may be unstable against one.", "The hull is built from a list of measured and predicted phases of these elements, in the same method. Most of those were relaxed by a learned potential and then loosely by DFT, which in a few left the potential's cell as it was.", "The formation energy is relative to bcc Rb, black As (not its usual form) and F₂ molecules.", "Our list of phases has no other structure of this formula, so none was compared.", "Its gap is called direct or indirect in the zone of the magnetic cell, which is twice as large as the crystal's primitive cell and folds its bands.", "r²SCAN can choose the wrong magnetic order, or give one to a crystal that really has none."], "caution": "Some of these results are doubtful; see the notes after them.", "structure": {"cell": {"a": 8.6}, "sites": [["Rb", "8c", 0.25, 0.25, 0.25], ["As", "4a", 0, 0, 0], ["F", "24e", 0.2203, 0, 0]], "relaxed_in": "r²SCAN", "before_relaxation": {"source": "a calculated one from the Alexandria database", "space_group": "Fm-3m", "cell": {"a": 8.792}, "sites": [["Rb", "8c", 0.25, 0.25, 0.25], ["As", "4a", 0, 0, 0], ["F", "24e", 0.2188, 0, 0]]}}, "values": {"formation_energy_eV_per_atom": -2.591, "energy_above_hull_meV_per_atom": 102, "cohesive_energy_eV_per_atom": 3.66, "band_gap_eV": 0.65, "gap_is_direct": false, "least_direct_gap_eV": 0.93, "density_g_per_cm3": 3.76, "volume_Å3_per_atom": 17.67, "magnetic_order": "antiferromagnetic", "kind_of_order_is_decided_in_this_method": true, "net_moment_μB_per_formula_unit": 0.0, "dimensions_of_bonding": 3, "is_polar": false, "nearest_neighbours_Å": {"As–F": 1.89, "Rb–F": 3.05}, "neighbours": {"Rb": "12 F at 3.05 Å [RbF₁₂ cuboctahedron]", "As": "6 F at 1.89 Å [AsF₆ octahedron]", "F": "1 As at 1.89 Å and 4 Rb at 3.05 Å"}, "lowest_mixture_of_other_formulas": [{"formula": "Rb2AsF5", "space_group": "Cmcm", "share_of_atoms": 0.444, "formation_energy_eV_per_atom": -2.688, "structure_is_by_analogy": true}, {"formula": "RbAsF6", "space_group": "R-3", "share_of_atoms": 0.444, "formation_energy_eV_per_atom": -2.654, "structure_is_from": "the Materials Project"}, {"formula": "RbF", "space_group": "Fm-3m", "share_of_atoms": 0.111, "formation_energy_eV_per_atom": -2.87, "structure_is_from": "the Materials Project"}], "energy_above_that_mixture_meV_per_atom": 102}, "notes_on_the_results": {"notes": ["Where a spin is spread over several atoms, as here, the gap in r²SCAN was typically about half of HSE06's in our tests."]}, "run_times": {"relaxation_and_ground_state": ["The learned potential PET-MAD, first guess at the structure, which DFT may not use (9 atoms): 12 s on 4 vCPUs (AMD EPYC).", "r²SCAN single point, 7 runs: from 5 s (9 atoms, 4×4×4 k-mesh, light settings) to 18 s (18 atoms, 108 k-points, spin-polarised) on 4 vCPUs (Intel Xeon), summing to 65 s.", "r²SCAN relaxation (9 atoms, 5×5×5 k-mesh, spin-polarised, 5 steps): 10 s on 4 vCPUs (Intel Xeon).", "r²SCAN single point with band energies, 2 runs (18 atoms, 108 k-points, spin-polarised): 20 s (bands at 68 k-points) and 31 s (bands at 12 k-points) on 16 vCPUs (Intel Xeon).", "Together these used 19 vCPU-minutes."]}}